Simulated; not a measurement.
{"formula": "Cr2GeTe6", "space_group": "P-31m", "property": "altermagnetism and spin splitting", "method": {"name": "r²SCAN+rVV10", "program": "dft", "known_error": "Its classing of a given order agreed with a second analysis for all 137 antiferromagnets in our tests, so it is as sure as the calculated order and structure."}, "notes": ["The values leave out spin–orbit coupling.", "The remaining notes are on the crystal's structure and ground state.", "r²SCAN+rVV10 can give a metal moments that are too large, or that the real one lacks, and can choose the wrong order."], "caution": "The crystal's structure or ground state is in some doubt; see the notes after the results.", "structure": {"cell": {"a": 7.002, "c": 5.579}, "sites": [["Cr", "2c", "1/3", "2/3", 0], ["Ge", "1a", 0, 0, 0], ["Te", "6k", 0.3508, 0, 0.2643]], "relaxed_in": "r²SCAN+rVV10", "starting_structure": "a calculated one from the Alexandria database"}, "values": {"is_altermagnet": false, "largest_spin_moment_within_a_sphere_μB": 3.08}, "ground_state": {"method": "r²SCAN+rVV10", "program": "dft", "energy_above_hull_meV_per_atom": 62, "magnetic_order": "antiferromagnetic"}, "notes_on_the_results": {"notes": ["In the calculated order, spins are parallel out to 4.04 Å, and opposed in all of the Cr–Cr pairs at 5.58 Å and in all at 6.89 Å. The real crystal's pattern can be another.", "It isn't an altermagnet, since a translation takes one spin's atoms to the other's, which makes the two spins' bands the same at every k-point. None of the orders that were searched is one.", "The remaining notes are on the crystal's structure and ground state.", "The Cr ions lie on a symmetry axis and, by a rough count from the net moment, may have their d level partly filled. Uniform strains that split it led to no clearly lower state, but no run started from a Jahn–Teller distortion that alternates from ion to ion. So r²SCAN+rVV10 could have missed a gap that needs such a distortion, or an order of the orbitals or charges."]}}